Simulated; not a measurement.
{"formula": "ErIrGa", "space_group": "Pnma", "property": "vacancy", "of": {"defect": "Ir vacancy", "charge": 0}, "method": {"name": "r²SCAN supercell, relaxed in a fixed cell", "program": "our DFT code", "known_error": "In 25 pure metals the vacancy's energy was 0.3 eV from the measured one on average and up to 1.1 eV off; no alloy or metallic compound was checked, and of magnetic compounds only two oxides, whose O vacancies were 0.3 and 0.9 eV too high."}, "notes": ["It is in a supercell of 48 atoms that repeats every 10.2 Å.", "The 4f electrons of Er are held in the core, so their moments are left out, and their number can't change beside a vacancy.", "In the compound the chemical potential of Ir is at most its element's, and wherever it is lower, the vacancy costs less by as much.", "The values leave out spin–orbit coupling.", "The remaining notes are on the crystal's structure and ground state.", "Er is calculated as trivalent, with its 4f electrons held in the core, so their moment and levels are left out. Its PAW file is pslibrary's, regenerated with an added f projector that was set by agreement with VASP.", "The ground state's values with spin–orbit coupling are our DFT code's without it, plus the changes that VASP finds in r²SCAN, since our DFT code can't add it with our PAW files that hold 4f electrons in the core."], "values": {"formation_energy_with_its_atom_put_in_its_element_eV": 2.04, "the_same_with_no_atom_moved_eV": 2.19, "element_as": "fcc Ir (space group Fm-3m)", "change_of_net_moment_without_4f_moments_muB": 0.0}, "structure": {"cell": {"a": 6.736, "b": 4.269, "c": 7.701}, "sites": [["Er", "4c", 0.0244, 0.25, 0.1867], ["Ir", "4c", 0.2683, 0.25, 0.887], ["Ga", "4c", 0.1544, 0.25, 0.5673]], "relaxed_in": "r²SCAN", "starting_structure": "a calculated one from the Materials Project"}, "ground_state": {"method": "r²SCAN", "program": "our DFT code", "energy_above_hull_meV_per_atom": 0, "magnetic_order_without_4f_moments": "none"}, "notes_on_the_results": {"notes": ["Relaxing moves the nearest atoms: 4 Ga by 0.04 Å outwards; 5 Er by 0.06 Å outwards on average.", "A learned potential (PET-OMat) gave DFT its first guess, and found no other low minimum by pushing the atoms around this vacancy."]}, "run_times": {"this_property": ["The learned potential PET-OMat, relaxations of a supercell with a vacancy (47 atoms, 1 defect position): 34 s on 16 vCPUs (Intel Xeon).", "Our DFT code, r²SCAN relaxation in a fixed cell, 2 runs (16 k-points): 37 s (48 atoms, 4 steps) and 42 s (47 atoms, 6 steps) on 16 vCPUs (AMD EPYC).", "Our DFT code, r²SCAN single point, 5 runs: from 13 s (12 atoms, 768 k-points) to 3.5 min (47 atoms, 192 k-points) on 16 vCPUs (AMD EPYC), summing to 5.7 min.", "Our DFT code, r²SCAN single point (12 atoms, 64 k-points): 10 s on 4 vCPUs (AMD EPYC).", "Together these used 2.0 vCPU-hours.", "Its runs, timed or not, include those on the perfect crystal, but not any shared ones behind its element's energy."]}}